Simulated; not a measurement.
{"formula": "SrFe2As2", "space_group": "I4/mmm", "property": "magnetic ordering temperature, exchange couplings and magnons", "method": {"name": "r²SCAN linear response, with a classical Monte Carlo", "program": "The DFT code and UppASD 6.0.2"}, "notes": ["The spins are turned slightly, with all the electrons free to relax, and the energy is mapped on E = −Σ J e·e over pairs of unit vectors, so a positive J favours parallel spins.", "The Curie–Weiss temperature is much rougher than an ordering temperature, and can have the wrong sign where couplings compete.", "A coupling's neighbours are the number of such pairs that an atom of its first site has, on average.", "The remaining notes are on the crystal's structure and ground state.", "In square sheets of Fe in tetrahedra, r²SCAN gives moments that are too large, and often a gap. Real crystals with such sheets are mostly metals, with smaller moments or, as in FeSe and LiFeAs, no magnetic order.", "r²SCAN can give a metal moments that are too large, or that the real one lacks, and can choose the wrong order."], "caution": "Some of these results are doubtful; see the notes after them.", "values": {"neel_temperature_K": 284, "mean_field_temperature_K": 460, "curie_weiss_temperature_K": -861, "model_keeps_the_order": true, "magnon_bandwidth_meV": 328, "fastest_magnon_speed_km_per_s": 93, "slowest_magnon_speed_km_per_s": 34, "mean_spins_with_what_they_induce_μB": {"Fe": 3.05}, "chief_couplings": [{"pair": "Fe–Fe", "distance_Å": 2.81, "neighbours": 2, "spins": "opposed", "J_meV": -89.5}, {"pair": "Fe–Fe", "distance_Å": 2.81, "neighbours": 2, "spins": "parallel", "J_meV": 42.5}, {"pair": "Fe–Fe", "distance_Å": 3.97, "neighbours": 4, "spins": "opposed", "J_meV": -28.2}, {"pair": "Fe–Fe", "distance_Å": 5.62, "neighbours": 2, "spins": "parallel", "J_meV": -2.7}, {"pair": "Fe–Fe", "distance_Å": 5.62, "neighbours": 2, "spins": "parallel", "J_meV": -1.2}, {"pair": "Fe–Fe", "distance_Å": 6.28, "neighbours": 4, "spins": "opposed", "J_meV": -3.4}, {"pair": "Fe–Fe", "distance_Å": 6.28, "neighbours": 4, "spins": "parallel", "J_meV": 1.5}, {"pair": "Fe–Fe", "distance_Å": 6.33, "neighbours": 2, "spins": "opposed", "J_meV": -6.6}]}, "measured": ["The measured magnetic order is antiferromagnetic, in a columnar pattern, with a slight orthorhombic distortion, at 1.5 K, by neutron diffraction, on a powder (Kaneko et al., arXiv:0807.2608, 2008).", "The measured Néel temperature is 205 K, where the crystal also becomes orthorhombic, by neutron diffraction, on a powder (Kaneko et al., arXiv:0807.2608, 2008).", "A real order can be non-collinear, or repeat over a longer distance than any of the few arrangements that are calculated.", "Measured: Néel temperature 200 K (ThCr2Si2 type, approximate, Fe sublattice ordering)."], "structure": {"cell": {"a": 3.972, "c": 12.664}, "sites": [["Sr", "2a", 0, 0, 0], ["Fe", "4d", 0, 0.5, 0.25], ["As", "4e", 0, 0, 0.3611]], "relaxed_in": "r²SCAN", "starting_structure": "a measured one from the Crystallography Open Database"}, "ground_state": {"method": "r²SCAN", "program": "dft", "energy_above_hull_meV_per_atom": 0, "magnetic_order": "antiferromagnetic"}, "notes_on_the_results": {"notes": ["In this calculation it is a metal.", "All of one atom's couplings add up to: Fe +405 meV. In such a sum each counts as positive where it favours this order. The model fades them out between 12 and 24 Å, and each sum is of the faded ones, though the chief couplings are given whole. Pairs that the crystal's symmetry relates have different couplings in this order, which no Heisenberg model on a rigid lattice would give. One cause may be that the order strains the cell, so that the pairs' lengths differ from those listed by up to 0.11 Å. The couplings are therefore averaged for all but the magnons, and then add up to: Fe +119 meV. In the model, parallel spins lie 171 meV per spin above this order, with the structure held.", "In the model this order is stable against every small turn, so no spiral, canting or other order lies lower.", "Couplings that oppose this order cancel 39% of those that favour it. The Monte Carlo's figure is sensitive to errors in that share.", "The magnons are from linear spin-wave theory without anisotropy. The higher magnons would be broadened by the electrons' spin flips.", "The response is on a k-mesh of 648 points, with a smearing of 0.1 eV.", "A metal's distant couplings converge slowly. In our test on 142 metals of up to 16 atoms, by the force theorem, a k-mesh 1.5 times as fine, with the couplings faded out by 36 Å, changed the mean-field temperature by a median 1%. It changed those stiffnesses and magnon speeds that we would give as values by a median 3%, and one in ten by over 14%, and it reversed the order's stability against small turns in 9 of the metals.", "The remaining notes are on the crystal's structure and ground state.", "In its magnetic order, a distortion strains the crystal by up to 2.1%, which is averaged out in the structure that is given."]}, "run_times": {"this_property": ["r²SCAN single point (10 atoms, 96 k-points, spin-polarised, light settings): 18 s on 4 vCPUs (Intel Xeon).", "r²SCAN single point with exchange couplings (10 atoms, 648 k-points, spin-polarised): 15 min on 8 vCPUs (Intel Xeon).", "UppASD, classical Heisenberg Monte Carlo temperature scan with the model's ground state and spin waves (4 spins and 2,356 couplings per cell, supercells of some thousands of spins): 5.8 min on 4 vCPUs (AMD EPYC).", "Together these used 2.4 vCPU-hours."]}}